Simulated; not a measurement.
{"formula": "NaY2OsO6", "space_group": "P2_1/c", "property": "relaxed structure and formation energy", "method": {"name": "r²SCAN", "program": "dft", "known_error": "On oxides and halides in our tests, it missed measured formation enthalpies by 0.07 eV per atom and volumes by 1% on average. Its competing phases and elements may have used any of our builds. Put on one zero, their energies agreed within 0.13 meV per atom in nine of ten, but about one magnetic run in fifty ended in another state."}, "notes": ["A learned potential took the relaxation's first steps, and DFT finished it. No distortion of lower symmetry was looked for, except any that an order of spins or orbitals brings, so the crystal may be unstable against one.", "The values with spin–orbit coupling rest on a further run, with no atom moved and the spins started along c. All the others leave it out.", "The hull is built from a list of measured and predicted phases of these elements, in the same method. Most of those were relaxed by a learned potential and then loosely by DFT, which in a few left the potential's cell as it was.", "In our tests the cohesive energies of 22 transition metals missed by 0.4 eV per atom on average, and a compound carries its elements' errors in proportion.", "A label such as O1 counts that element's sites, in the structure's order.", "The formation energy is relative to bcc Na, hcp Y (ferromagnetic in r²SCAN, unlike the real metal; the moments lower that metal by about 40 meV per Y atom), hcp Os and O₂ molecules.", "Our list of phases has no other structure of this formula, so none was compared.", "With spin–orbit coupling a gap in r²SCAN is usually too narrow, so it needn't be nearer the real one than the gap without.", "The magnetic orders were compared without spin–orbit coupling, which is strong on Os, and can change which is lowest.", "r²SCAN can choose the wrong magnetic order, or give one to a crystal that really has none."], "caution": "Some of these results are doubtful; see the notes after them.", "values": {"formation_energy_eV_per_atom": -2.659, "energy_above_hull_meV_per_atom": 14, "cohesive_energy_eV_per_atom": 6.11, "band_gap_eV": 1.5, "gap_is_direct": false, "least_direct_gap_eV": 1.56, "density_g_per_cm3": 6.59, "volume_Å3_per_atom": 12.27, "magnetic_order": "antiferromagnetic", "kind_of_order_is_decided_in_this_method": true, "net_moment_μB_per_formula_unit": 0.0, "formation_energy_with_spin_orbit_eV_per_atom": -2.66, "band_gap_with_spin_orbit_eV": 1.32, "dimensions_of_bonding": 3, "is_polar": false, "nearest_neighbours_Å": {"Os–O": 1.95, "Na–O": 2.22, "Y–O": 2.23}, "neighbours": {"Na": "6 O (2 at 2.22, 2 at 2.30 and 2 at 2.33 Å) [NaO₆ octahedron, angles 82 to 98°]", "Y": "8 O (7 at 2.23 to 2.67 and 1 at 3.05 Å) [1 more O at 3.42 Å]", "Os": "6 O (2 at 1.95, 2 at 1.97 and 2 at 1.98 Å) [OsO₆ octahedron]", "O1": "1 Os at 1.95 Å, 1 Na at 2.22 Å and 3 Y (1 at 2.27, 1 at 2.60 and 1 at 2.67 Å)", "O2": "1 Os at 1.98 Å, 3 Y (1 at 2.27, 1 at 2.44 and 1 at 3.05 Å) and 1 Na at 2.30 Å", "O3": "1 Os at 1.97 Å, 2 Y at 2.23 and 2.27 Å and 1 Na at 2.33 Å"}, "shortest_distances_of_other_pairs_Å": {"Na–Y": 3.13, "Y–Os": 3.22, "Y–Y": 3.77, "Na–Os": 3.94}, "lowest_mixture_of_other_formulas": [{"formula": "Y3OsO7", "space_group": "C222_1", "share_of_atoms": 0.733, "formation_energy_eV_per_atom": -3.063, "structure_is_from": "Alexandria"}, {"formula": "Na3OsO4", "space_group": "P2/c", "share_of_atoms": 0.267, "formation_energy_eV_per_atom": -1.6, "structure_is_by_analogy": true}], "energy_above_that_mixture_meV_per_atom": 14}, "structure": {"cell": {"a": 5.385, "b": 5.783, "c": 9.411, "beta": 123.13}, "sites": [["Na", "2a", 0, 0, 0], ["Y", "4e", 0.216, 0.0711, 0.7413], ["Os", "2d", 0.5, 0, 0.5], ["O", "4e", 0.1468, 0.1733, 0.4451], ["O", "4e", 0.2523, 0.7181, 0.4145], ["O", "4e", 0.4127, 0.0707, 0.2723]], "relaxed_in": "r²SCAN", "before_relaxation": {"source": "a calculated one from the Open Quantum Materials Database", "space_group": "P2_1/c", "cell": {"a": 5.399, "b": 5.815, "c": 9.417, "beta": 123.49}, "sites": [["Na", "2a", 0, 0, 0], ["Y", "4e", 0.2187, 0.0747, 0.7441], ["Os", "2d", 0.5, 0, 0.5], ["O", "4e", 0.1418, 0.1733, 0.4418], ["O", "4e", 0.2577, 0.7135, 0.4183], ["O", "4e", 0.4109, 0.0666, 0.2696]]}}, "notes_on_the_results": {"notes": ["Through its 6 O, Na shares faces with 2 Y, edges with 4 Y, and corners with 2 Y and 6 Os. Through its 8 O, Y shares faces with 1 Na and 1 Os, edges with 2 Na, 4 Y and 2 Os, and corners with 1 Na, 6 Y and 1 Os. Through its 6 O, Os shares faces with 2 Y, edges with 4 Y, and corners with 6 Na and 2 Y.", "The relaxed crystal is itself among the listed phases, one built by analogy with a form of NaNd₂OsO₆.", "The band gap is indirect, from the zone-boundary point k = (0.5, 0.5, 0) to the zone-boundary point k = (0, 0, 0.5). The least direct gap lies at the zone-boundary point k = (0, 0.5, 0.5). Here k is in the reciprocal axes of the conventional cell.", "Without a U, the gap in r²SCAN of a compound with moments on an open d shell can be several times too narrow."]}, "run_times": {"relaxation_and_ground_state": ["The learned potential PET-MAD, first guess at the structure, which DFT may not use (20 atoms): 13 s on 4 vCPUs (AMD EPYC).", "r²SCAN single point, 7 runs (20 atoms): from 7 s (36 k-points, light settings) to 31 s (36 k-points, spin-polarised) on 4 vCPUs (Intel Xeon), summing to 2.2 min.", "r²SCAN single point, 9 runs (spin-polarised): from 8 s (20 atoms, 36 k-points, light settings) to 82 s (20 atoms, 160 k-points) on 16 vCPUs (Intel Xeon), summing to 4.4 min.", "r²SCAN relaxation (20 atoms, 36 k-points, spin-polarised, 5 steps): 14 s on 16 vCPUs (Intel Xeon).", "r²SCAN single point with band energies, 4 runs (20 atoms, spin-polarised): from 6 s (24 k-points, bands at 13 k-points) to 2.2 min (160 k-points, bands at 159 k-points) on 16 vCPUs (Intel Xeon), summing to 3.3 min.", "r²SCAN+SOC single point with band energies, 2 runs (20 atoms, 24 k-points): 29 s (bands at 13 k-points) and 77 s (with a search for the band edges over many further k-points) on 16 vCPUs (Intel Xeon).", "Together these used 2.7 vCPU-hours."]}}